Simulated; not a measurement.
{"formula": "Sc4Pd3Pt2", "space_group": "C2/m", "property": "Bader charges", "method": {"name": "r²SCAN, with Bader's analysis of the density", "program": "our DFT code", "known_error": "In our tests on over 100 crystals, our DFT code's and VASP's mean charges of an element differed by 0.01 e in the median, and by about 0.3 e at most, in perchlorates, where our DFT code's match a calculation with all the electrons."}, "notes": ["Sites are numbered by element in the order of the structure's list, and are given only where an element's atoms differ by 0.05 e or more.", "A Bader charge is not an oxidation state: in a salt it's usually smaller, and in an alloy it also counts how the atoms share the space.", "Our own script averages the atoms' charges, and gives any maximum of the density on a bond between two like atoms of a non-metal or metalloid to those atoms.", "Electrons between the atoms, as in an electride, count as an atom's unless the density has a maximum there.", "The values leave out spin–orbit coupling."], "values": {"mean_charges_e": {"Sc": 1.61, "Pd": -1.02, "Pt": -1.69}, "charges_of_unlike_sites_e": {"Pd1": -1.18, "Pd2": -0.94}, "mean_basin_volumes_Å3": {"Sc": 10.4, "Pd": 21.2, "Pt": 25.4}}, "structure": {"cell": {"a": 8.407, "b": 4.315, "c": 8.67, "beta": 97.32}, "sites": [["Sc", "4i", 0.0324, 0, 0.3357], ["Sc", "4i", 0.3429, 0, 0.114], ["Pd", "2a", 0, 0, 0], ["Pd", "4i", 0.3416, 0, 0.4405], ["Pt", "4i", 0.3158, 0, 0.788]], "relaxed_in": "r²SCAN", "starting_structure": "a calculated one from the Alexandria database"}, "ground_state": {"method": "r²SCAN", "program": "our DFT code", "energy_above_hull_meV_per_atom": 72, "magnetic_order": "none"}, "run_times": {"this_property": ["Our DFT code, r²SCAN single point with Bader charges (9 atoms, 576 k-points): 7 s on 16 vCPUs (AMD EPYC)."]}}